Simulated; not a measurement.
{"series": "Crystals of Al2 with 4 ligands bound by 1 C, 2 ligands bound by 1 N and 1 O to 2 metal atoms", "what_changes": "the ligands, or the crystal's form", "about": "These values are gathered from the members' own records, and the series may have further members that aren't given here. A pair of members is compared in the methods that have both. The methods disagree on it if two put it in opposite orders, each by more than any stated margin, and it's otherwise too close to tell if one is within that margin. Signs are counted likewise. A percentage is null where the mean size is within the margin. Agreement between methods doesn't show that they're right.", "quantities": [{"quantity": "the static energy of sublimation, in kJ/mol", "methods_and_checks": ["Plane-wave PAW DFT in VASP 6.6.1, at 520 eV, without spin–orbit coupling. rev-vdW-DF2 relaxed the crystal, with its cell and in its starting symmetry unless a mode at Γ proved clearly unstable, and the free molecule. r²SCAN-D4, r²SCAN+rVV10 and, in all but the dearest crystals, PBE0-D4 are single points on those structures. The compound is taken to stay this crystal and to evaporate whole: melting, other crystal forms, the loss of a ligand and decomposition weren't calculated, so a value doesn't show that it can be sublimed. In a check against measurements, rev-vdW-DF2 met our marks for enthalpies and temperatures, but missed our mark for changes between like compounds. They're mostly halides, carbonyls, cyclopentadienyls and β-diketonates, with no amide or alkoxide. Some vibrations, single points and gases' shapes were redone after its first scores. On 69 measured crystals the enthalpy's mean error was 13% in rev-vdW-DF2, 13% in r²SCAN-D4, 19% in r²SCAN+rVV10 and 11% in PBE0-D4, with biases of +8%, +3%, +17% and +3%. Part of that is the measurements', as two of one compound differ by 13% on average, in the 39 that have several. In rev-vdW-DF2 the change between 92 like pairs was off by 14 kJ/mol (81% of its mean size), with the right sign in 40 of the 53 changes of 10 kJ/mol or more. On 29, the kelvins at which a measured pressure is reached were off by 8%, 12%, 8% and 12%, in that order of methods, and the pressures by a mean 1.0, 1.6, 1.0 and 1.7 powers of ten. For the 16 metal-organics, hypothetical packings included, log10 of the calculated pressure over the measured one averaged +1.2, +1.9, +0.1 and +2.4, and 9 M(acac)3's entropies of sublimation were 12 to 20% too high, which r²SCAN+rVV10's high enthalpies offset. Hypothetical packings were off by 24% in 25 enthalpies and 15% in 6 temperatures, in rev-vdW-DF2. The worst temperature, ZrBr4's, was off by -44%."], "members": [{"member": "Al2(C2H6NO)2(Et)4 (C2H6NO is NCC[O-]; Et is C[CH2-]) in P2_1/c, COD 4067685", "rev-vdW-DF2": 152.9, "r²SCAN-D4": 146.8, "r²SCAN+rVV10": 162.4, "PBE0-D4": 135.0}, {"member": "Al2(C4H10NO)2(Me)4 (C4H10NO is CNCCC[O-]; Me is [CH3-]) in P2_1/c, COD 7004761", "rev-vdW-DF2": 138.2, "r²SCAN-D4": 126.2, "r²SCAN+rVV10": 140.6, "PBE0-D4": 119.3}, {"member": "Al2(dmae)2(Me)4 (dmae is CN(C)CC[O-]; Me is [CH3-]) in Pccn, hypothetical, packed as its analogue in COD 4339026", "rev-vdW-DF2": 123.7, "r²SCAN-D4": 112.0, "r²SCAN+rVV10": 126.5, "PBE0-D4": 105.1}, {"member": "Al2(dmap)2(Me)4 (dmap is CN(C)CC(C)[O-]; Me is [CH3-]) in P2_1/c, hypothetical, packed as its analogue in COD 4339027", "rev-vdW-DF2": 124.7, "r²SCAN-D4": 112.0, "r²SCAN+rVV10": 128.1, "PBE0-D4": 103.7}, {"member": "Al2(C6H12NO)2(Me)4 (C6H12NO is CC([O-])=NC(C)(C)C; Me is [CH3-]) in C2/m, COD 4327514", "rev-vdW-DF2": 135.3, "r²SCAN-D4": 122.4, "r²SCAN+rVV10": 140.0, "PBE0-D4": 113.7}, {"member": "Al2(C6H14NO)2(Me)4 (C6H14NO is CNCC(C)(C)C[O-]; Me is [CH3-]) in P2_1/c, COD 7004765", "rev-vdW-DF2": 147.7, "r²SCAN-D4": 134.9, "r²SCAN+rVV10": 154.0, "PBE0-D4": 123.5}, {"member": "Al2(C7H8NO)2(Me)4 (C7H8NO is CC([O-])c1ccccn1; Me is [CH3-]) in P2/c, hypothetical, packed as its analogue in COD 1542285", "rev-vdW-DF2": 160.7, "r²SCAN-D4": 150.5, "r²SCAN+rVV10": 166.2, "PBE0-D4": 145.8}, {"member": "Al2(C7H10NO)2(Me)4 (C7H10NO is [O-]N=C1CC2CCC1C2; Me is [CH3-]) in C2/c, COD 7006386", "rev-vdW-DF2": 153.7, "r²SCAN-D4": 137.8, "r²SCAN+rVV10": 157.3, "PBE0-D4": 132.5}, {"member": "Al2(C7H16NO2)2(Me)4 (C7H16NO2 is COCCNCC(C)(C)[O-]; Me is [CH3-]) in P-1, COD 4083481", "rev-vdW-DF2": 153.0, "r²SCAN-D4": 135.3, "r²SCAN+rVV10": 156.6, "PBE0-D4": 124.9}, {"member": "Al2(C9H10NO)2(Me)4 (C9H10NO is [O-]C1CCCc2cccnc21; Me is [CH3-]) in C2, COD 7043120", "rev-vdW-DF2": 181.9, "r²SCAN-D4": 168.5, "r²SCAN+rVV10": 185.7, "PBE0-D4": 163.9}, {"member": "Al2(C6H9F3NO)2(Me)4 (C6H9F3NO is CC(C)(C)N=C([O-])C(F)(F)F; Me is [CH3-]) in P2_1/c, COD 4327515", "rev-vdW-DF2": 127.7, "r²SCAN-D4": 111.1, "r²SCAN+rVV10": 134.5, "PBE0-D4": 101.6}, {"member": "Al2(CH2SiMe3)4(dmae)2 (CH2SiMe3 is C[Si](C)(C)[CH2-]; dmae is CN(C)CC[O-]) in C2/c, hypothetical, packed as its analogue in COD 4064162", "rev-vdW-DF2": 180.3, "r²SCAN-D4": 158.1, "r²SCAN+rVV10": 181.4, "PBE0-D4": 150.3}, {"member": "Al2(C7H10F6NO2)2(Me)4 (C7H10F6NO2 is COCCNCC([O-])(C(F)(F)F)C(F)(F)F; Me is [CH3-]) in P2_1/c, hypothetical, packed as its analogue in COD 4314280", "rev-vdW-DF2": 157.7, "r²SCAN-D4": 137.9, "r²SCAN+rVV10": 171.0, "PBE0-D4": 122.3}], "agreement": {"margin": 2.0, "all methods": {"on_each_member's_sign": {"agree": 13, "disagree": 0}, "on_each_pair's_order": {"agree": 64, "disagree": 6, "too_close_to_tell": 8}}, "r²SCAN-D4 against rev-vdW-DF2": {"on_each_member's_sign": {"agree": 13, "disagree": 0}, "on_each_pair's_order": {"agree": 68, "disagree": 1, "too_close_to_tell": 9}, "mean_difference": -14.2, "mean_absolute_difference_as_percent_of_the_mean_size": 9.5, "mean_absolute_difference_in_changes_between_members_as_percent_of_their_mean_size": 22.0}, "r²SCAN+rVV10 against rev-vdW-DF2": {"on_each_member's_sign": {"agree": 13, "disagree": 0}, "on_each_pair's_order": {"agree": 71, "disagree": 1, "too_close_to_tell": 6}, "mean_difference": 5.14, "mean_absolute_difference_as_percent_of_the_mean_size": 3.4, "mean_absolute_difference_in_changes_between_members_as_percent_of_their_mean_size": 16.0}, "PBE0-D4 against rev-vdW-DF2": {"on_each_member's_sign": {"agree": 13, "disagree": 0}, "on_each_pair's_order": {"agree": 66, "disagree": 5, "too_close_to_tell": 7}, "mean_difference": -22.8, "mean_absolute_difference_as_percent_of_the_mean_size": 15.3, "mean_absolute_difference_in_changes_between_members_as_percent_of_their_mean_size": 29.9}}}, {"quantity": "the temperature at which the crystal's vapour pressure is 133 Pa, in K", "methods_and_checks": ["Plane-wave PAW DFT in VASP 6.6.1, at 520 eV, without spin–orbit coupling. rev-vdW-DF2 relaxed the crystal, with its cell and in its starting symmetry unless a mode at Γ proved clearly unstable, and the free molecule. r²SCAN-D4, r²SCAN+rVV10 and, in all but the dearest crystals, PBE0-D4 are single points on those structures. The compound is taken to stay this crystal and to evaporate whole: melting, other crystal forms, the loss of a ligand and decomposition weren't calculated, so a value doesn't show that it can be sublimed. Every method shares rev-vdW-DF2's harmonic vibrations. The crystal has no thermal expansion or disorder, which overstates the entropy of sublimation and the pressure. The gas is ideal, with one conformer and any mirror image. Above its melting point the real pressure is the liquid's, which is lower. In a check against measurements, rev-vdW-DF2 met our marks for enthalpies and temperatures, but missed our mark for changes between like compounds. They're mostly halides, carbonyls, cyclopentadienyls and β-diketonates, with no amide or alkoxide. Some vibrations, single points and gases' shapes were redone after its first scores. On 69 measured crystals the enthalpy's mean error was 13% in rev-vdW-DF2, 13% in r²SCAN-D4, 19% in r²SCAN+rVV10 and 11% in PBE0-D4, with biases of +8%, +3%, +17% and +3%. Part of that is the measurements', as two of one compound differ by 13% on average, in the 39 that have several. In rev-vdW-DF2 the change between 92 like pairs was off by 14 kJ/mol (81% of its mean size), with the right sign in 40 of the 53 changes of 10 kJ/mol or more. On 29, the kelvins at which a measured pressure is reached were off by 8%, 12%, 8% and 12%, in that order of methods, and the pressures by a mean 1.0, 1.6, 1.0 and 1.7 powers of ten. For the 16 metal-organics, hypothetical packings included, log10 of the calculated pressure over the measured one averaged +1.2, +1.9, +0.1 and +2.4, and 9 M(acac)3's entropies of sublimation were 12 to 20% too high, which r²SCAN+rVV10's high enthalpies offset. Hypothetical packings were off by 24% in 25 enthalpies and 15% in 6 temperatures, in rev-vdW-DF2. The worst temperature, ZrBr4's, was off by -44%."], "members": [{"member": "Al2(C2H6NO)2(Et)4 (C2H6NO is NCC[O-]; Et is C[CH2-]) in P2_1/c, COD 4067685", "rev-vdW-DF2": 470.0, "r²SCAN-D4": 451.0, "r²SCAN+rVV10": 501.0, "PBE0-D4": 413.0}, {"member": "Al2(C4H10NO)2(Me)4 (C4H10NO is CNCCC[O-]; Me is [CH3-]) in P2_1/c, COD 7004761", "rev-vdW-DF2": 431.0, "r²SCAN-D4": 416.0, "r²SCAN+rVV10": 456.0, "PBE0-D4": 393.0}, {"member": "Al2(dmae)2(Me)4 (dmae is CN(C)CC[O-]; Me is [CH3-]) in Pccn, hypothetical, packed as its analogue in COD 4339026", "rev-vdW-DF2": 408.0, "r²SCAN-D4": 367.0, "r²SCAN+rVV10": 418.0, "PBE0-D4": 344.0}, {"member": "Al2(C6H12NO)2(Me)4 (C6H12NO is CC([O-])=NC(C)(C)C; Me is [CH3-]) in C2/m, COD 4327514", "rev-vdW-DF2": 349.0, "r²SCAN-D4": 333.0, "r²SCAN+rVV10": 370.0, "PBE0-D4": 316.0}, {"member": "Al2(C7H10F6NO2)2(Me)4 (C7H10F6NO2 is COCCNCC([O-])(C(F)(F)F)C(F)(F)F; Me is [CH3-]) in P2_1/c, hypothetical, packed as its analogue in COD 4314280", "rev-vdW-DF2": 331.0, "r²SCAN-D4": 307.0, "r²SCAN+rVV10": 376.0, "PBE0-D4": 266.0}], "agreement": {"margin": 5.0, "all methods": {"on_each_member's_sign": {"agree": 5, "disagree": 0}, "on_each_pair's_order": {"agree": 9, "disagree": 1}}, "r²SCAN-D4 against rev-vdW-DF2": {"on_each_member's_sign": {"agree": 5, "disagree": 0}, "on_each_pair's_order": {"agree": 10, "disagree": 0}, "mean_difference": -23.0, "mean_absolute_difference_as_percent_of_the_mean_size": 5.8, "mean_absolute_difference_in_changes_between_members_as_percent_of_their_mean_size": 16.7}, "r²SCAN+rVV10 against rev-vdW-DF2": {"on_each_member's_sign": {"agree": 5, "disagree": 0}, "on_each_pair's_order": {"agree": 9, "disagree": 1}, "mean_difference": 26.4, "mean_absolute_difference_as_percent_of_the_mean_size": 6.6, "mean_absolute_difference_in_changes_between_members_as_percent_of_their_mean_size": 22.2}, "PBE0-D4 against rev-vdW-DF2": {"on_each_member's_sign": {"agree": 5, "disagree": 0}, "on_each_pair's_order": {"agree": 10, "disagree": 0}, "mean_difference": -51.4, "mean_absolute_difference_as_percent_of_the_mean_size": 12.9, "mean_absolute_difference_in_changes_between_members_as_percent_of_their_mean_size": 25.0}}}]}